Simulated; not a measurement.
{"formula": "VBrCl2", "space_group": "P-1", "property": "orbital make-up of the electronic states", "method": {"name": "r²SCAN+U+rVV10 (U = 1 eV on V), with Löwdin's projections of the states", "program": "our DFT code", "known_error": "In our tests on eleven compounds of Cr to Ni, VASP's U, which acts on other orbitals than our DFT code's, gave the d states 1 to 9 points more of the valence edge, in one made the lowest empty state another band's, and moved the d states' centre up by up to 0.4 eV and the anion's p down by up to 0.6 in the five where those were compared, while another choice of orbitals often changes a share by 10 to 60% of itself."}, "notes": ["Our DFT code projects the states on free atoms' orbitals, made orthogonal by Löwdin's method, and our own script averages over energy, so counts and shares are approximate.", "A shell's centre is the mean energy of the middle 80% of its filled states, over all its element's atoms, and its marks are the means around their 10% and 90% points. Its count includes its share of the bonds, so a formally empty shell has one too.", "Energies are from the valence-band top, and states are counted down to −17 eV. A shell may have gaps between its marks, so its centre is a mean and needn't be a level. Weight in a distant band can pull a mark far out, and the centre too.", "The U lowers the filled states of the shell that it acts on and raises the empty ones, so these figures depend on its size.", "The shares of the highest filled and the lowest empty state are means over any states that are degenerate with them. Those within 0.3 eV can differ, since a flatter band nearby can outweigh that state.", "The rest of the states lies in shells that aren't named, such as most elements' outer s, or in no orbital, as between the atoms. Most metals' empty p shells aren't projected on, so their neighbours' counts and shares take in part of that weight.", "These states are calculated without spin–orbit coupling, which would split Br 4p.", "The remaining notes are on the crystal's structure and ground state.", "In our tests on five chlorides and bromides, the gap in r²SCAN with a U was up to 1.5 eV too narrow.", "r²SCAN+U+rVV10 can choose the wrong magnetic order, or give one to a crystal that really has none.", "With a U, an order of the d orbitals can distort a crystal far more than it really does."], "caution": "The crystal's structure or ground state is in some doubt; see the notes after the results.", "structure": {"cell": {"a": 6, "b": 6.212, "c": 6.215, "alpha": 61.7, "beta": 89.79, "gamma": 88.79}, "sites": [["V", "1a", 0, 0, 0], ["V", "1d", 0.5, 0, 0], ["Br", "2i", 0.2459, 0.6787, 0.321], ["Cl", "2i", 0.2442, 0.2927, 0.0109], ["Cl", "2i", 0.2604, 0.9884, 0.7071]], "relaxed_in": "r²SCAN+U+rVV10 (U = 1 eV on V)", "starting_structure": "a calculated one from the Open Quantum Materials Database"}, "values": {"filled_shells": {"V 3d": {"electrons_per_atom": 3.4, "centre_eV": -1.85, "lower_mark_eV": -4.9, "upper_mark_eV": -0.1}, "Br 4p": {"electrons_per_atom": 5.3, "centre_eV": -1.86, "lower_mark_eV": -3.7, "upper_mark_eV": -0.5}, "Cl 3p": {"electrons_per_atom": 5.4, "centre_eV": -2.68, "lower_mark_eV": -4.1, "upper_mark_eV": -1.0}}, "shares_within_0.3_eV_of_the_valence_band_top_percent": {"V 3d": 62, "Br 4p": 19, "Cl 3p": 18, "the rest": 1}, "shares_within_0.3_eV_of_the_conduction_band_bottom_percent": {"V 3d": 86, "Cl 3p": 8, "Br 4p": 5, "the rest": 1}, "shares_of_the_highest_filled_state_percent": {"V 3d": 60, "Cl 3p": 20, "Br 4p": 19, "the rest": 1}, "shares_of_the_lowest_empty_state_percent": {"V 3d": 88, "Br 4p": 7, "Cl 3p": 4, "the rest": 1}}, "ground_state": {"method": "r²SCAN+U+rVV10", "program": "our DFT code", "energy_above_hull_meV_per_atom": 38, "magnetic_order": "antiferromagnetic"}, "notes_on_the_results": {"notes": ["The remaining notes are on the crystal's structure and ground state.", "The crystal's relaxation began in space group Cmcm with 8 atoms in the primitive cell, and didn't keep that symmetry.", "The electrons with a U may settle in several states, and this is the lowest that a search found in this cell."]}, "run_times": {"this_property": ["Our DFT code, r²SCAN+U+rVV10 single point with density of states (16 atoms, 60 k-points, 450-point k-mesh for the density of states, spin-polarised): 4.3 min on 16 vCPUs (Intel Xeon)."]}}